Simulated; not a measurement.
{"formula": "KFeInH6", "space_group": "P312", "property": "orbital make-up of the electronic states", "method": {"name": "r²SCAN, with Löwdin's projections of the states", "program": "our DFT code", "known_error": "In our tests on 61 crystals, our DFT code and VASP agreed within 0.05 eV on a centre and 1 point on a share nine times in ten, but another choice of orbitals often changes a share by 10 to 60% of itself, and typically moves a centre by 0.1 eV, or by 0.3 for an early metal's d and 0.7 for a metal's p."}, "notes": ["Our DFT code projects the states on free atoms' orbitals, made orthogonal by Löwdin's method, and our own script averages over energy, so counts and shares are approximate.", "A shell's centre is the mean energy of the middle 80% of its filled states, over all its element's atoms, and its marks are the means around their 10% and 90% points. Its count includes its share of the bonds, so a formally empty shell has one too.", "Energies are from the valence-band top, and states are counted down to −12 eV, or −17 for K 3p, In 5s and In 5p. A shell may have gaps between its marks, so its centre is a mean and needn't be a level. Weight in a distant band can pull a mark far out, and the centre too.", "The shares of the highest filled and the lowest empty state are means over any states that are degenerate with them. Those within 0.3 eV can differ, since a flatter band nearby can outweigh that state.", "The rest of the states lies in shells that aren't named, such as most elements' outer s, or in no orbital, as between the atoms. Most metals' empty p shells aren't projected on, so their neighbours' counts and shares take in part of that weight.", "These states are calculated without spin–orbit coupling, which would split In 5p.", "The remaining notes are on the crystal's structure and ground state.", "The gap in r²SCAN is typically 20 to 30% too narrow, by our tests.", "r²SCAN puts the magnetic metals Cr, Fe and Co too low in energy beside many of their compounds, so this crystal's energy above the hull may be too high."], "structure": {"cell": {"a": 4.558, "c": 5.898}, "sites": [["K", "1a", 0, 0, 0], ["Fe", "1d", "1/3", "2/3", 0.5], ["In", "1f", "2/3", "1/3", 0.5], ["H", "6l", 0.0866, 0.3883, 0.3292]], "relaxed_in": "r²SCAN", "starting_structure": "a guess, made by putting other elements into a known structure and scaling its cell"}, "values": {"filled_shells": {"K 3p": {"electrons_per_atom": 6.0, "centre_eV": -14.28, "lower_mark_eV": -14.4, "upper_mark_eV": -14.2}, "Fe 3d": {"electrons_per_atom": 7.2, "centre_eV": -0.89, "lower_mark_eV": -3.6, "upper_mark_eV": -0.1}, "In 5s": {"electrons_per_atom": 1.0, "centre_eV": -6.1, "lower_mark_eV": -8.3, "upper_mark_eV": -1.9}, "In 5p": {"electrons_per_atom": 1.7, "centre_eV": -3.94, "lower_mark_eV": -6.6, "upper_mark_eV": -1.2}, "H 1s": {"electrons_per_atom": 1.2, "centre_eV": -3.72, "lower_mark_eV": -6.9, "upper_mark_eV": -2.0}}, "shares_within_0.3_eV_of_the_valence_band_top_percent": {"Fe 3d": 92, "H 1s": 3, "In 5p": 3, "the rest": 2}, "shares_within_0.3_eV_of_the_conduction_band_bottom_percent": {"In 5p": 46, "Fe 3d": 39, "H 1s": 4, "In 5s": 2, "the rest": 8}, "shares_of_the_highest_filled_state_percent": {"Fe 3d": 96, "In 5p": 2, "the rest": 3}, "shares_of_the_lowest_empty_state_percent": {"In 5p": 52, "Fe 3d": 39, "In 5s": 3, "H 1s": 2, "the rest": 4}}, "ground_state": {"method": "r²SCAN", "program": "our DFT code", "energy_above_hull_meV_per_atom": 30, "magnetic_order": "none"}, "notes_on_the_results": {"notes": ["The highest energy at which K 3p holds most of the states is −14.13 eV, and the next band begins 5.15 eV above that."]}, "run_times": {"this_property": ["Our DFT code, r²SCAN single point with density of states (9 atoms, 245 k-points, 1,960-point k-mesh for the density of states): 19 s on 16 vCPUs (Intel Xeon)."]}}